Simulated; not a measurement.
{"formula": "Sr2ZnGe2Si", "space_group": "P6_3/mmc", "property": "Bader charges", "method": {"name": "r²SCAN, with Bader's analysis of the density", "program": "our DFT code", "known_error": "In our tests on over 100 crystals, our DFT code's and VASP's mean charges of an element differed by 0.01 e in the median, and by about 0.3 e at most, in perchlorates, where our DFT code's match a calculation with all the electrons."}, "notes": ["A Bader charge is not an oxidation state: in a salt it's usually smaller, and in an alloy it also counts how the atoms share the space.", "Our own script averages the atoms' charges, and gives any maximum of the density on a bond between two like atoms of a non-metal or metalloid to those atoms.", "Electrons between the atoms, as in an electride, count as an atom's unless the density has a maximum there."], "caution": "The crystal's structure or ground state is in some doubt; see the notes after the results.", "structure": {"cell": {"a": 4.223, "c": 19.03}, "sites": [["Sr", "4e", 0, 0, 0.132], ["Zn", "2c", "1/3", "2/3", 0.25], ["Ge", "4f", "1/3", "2/3", 0.0251], ["Si", "2d", "1/3", "2/3", 0.75]], "relaxed_in": "r²SCAN", "starting_structure": "a calculated one, made by putting other elements into a structure from the Materials Project or the Crystallography Open Database and relaxing it with the learned potential PET-OMat"}, "values": {"mean_charges_e": {"Sr": 1.37, "Zn": -0.22, "Ge": -0.67, "Si": -1.18}, "mean_basin_volumes_Å3": {"Sr": 19.8, "Zn": 19.9, "Ge": 28.6, "Si": 30.1}}, "ground_state": {"method": "r²SCAN", "program": "our DFT code", "energy_above_hull_meV_per_atom": 21, "magnetic_order": "none"}, "notes_on_the_results": {"notes": ["The remaining notes are on the crystal's structure and ground state.", "The ground state's bands, in r²SCAN, touch or overlap only slightly, and that functional can close a real gap."]}, "run_times": {"this_property": ["Our DFT code, r²SCAN single point with Bader charges (12 atoms, 432 k-points): 27 s on 4 vCPUs (AMD EPYC)."]}}